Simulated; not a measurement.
{"formula": "Ti4RhIr", "space_group": "C2/m", "property": "orbital make-up of the electronic states", "method": {"name": "r²SCAN, with Löwdin's projections of the states", "program": "our DFT code", "known_error": "In our tests on 61 crystals, our DFT code and VASP agreed within 0.05 eV on a centre and 1 point on a share nine times in ten, but another choice of orbitals often changes a share by 10 to 60% of itself, and typically moves a centre by 0.1 eV, or by 0.3 for an early metal's d and 0.7 for a metal's p."}, "notes": ["Our DFT code projects the states on free atoms' orbitals, made orthogonal by Löwdin's method, and our own script averages over energy, so counts and shares are approximate.", "A shell's centre is the mean energy of the middle 80% of its filled states, over all its element's atoms, and its marks are the means around their 10% and 90% points. Its count includes its share of the bonds, so a formally empty shell has one too.", "Energies are from the Fermi level, and states are counted down to −12 eV, or −17 for Ti 3d. A shell may have gaps between its marks, so its centre is a mean and needn't be a level. Weight in a distant band can pull a mark far out, and the centre too.", "Densities of states are of both spins, and are converged to about 5%, except beside narrow peaks and in dips. Those at the Fermi level are averaged over about 0.1 eV, so beside a steep edge they take in its tail.", "The rest of the states lies in shells that aren't named, such as most elements' outer s, or in no orbital, as between the atoms. Most metals' empty p shells aren't projected on, so their neighbours' counts and shares take in part of that weight.", "These states are calculated without spin–orbit coupling, which would split Ir 5d."], "caution": "The crystal's structure or ground state is in some doubt; see the notes after the results.", "structure": {"cell": {"a": 10.243, "b": 3.057, "c": 6.113, "beta": 107.31}, "sites": [["Ti", "4i", 0.3375, 0, 0.6687], ["Ti", "4i", 0.3389, 0, 0.1693], ["Rh", "2a", 0, 0, 0], ["Ir", "2c", 0, 0, 0.5]], "relaxed_in": "r²SCAN", "starting_structure": "a calculated one from the Alexandria database"}, "values": {"filled_shells": {"Ti 3d": {"electrons_per_atom": 2.9, "centre_eV": -1.72, "lower_mark_eV": -4.3, "upper_mark_eV": -0.4}, "Rh 4d": {"electrons_per_atom": 8.3, "centre_eV": -3.4, "lower_mark_eV": -4.6, "upper_mark_eV": -1.9}, "Ir 5d": {"electrons_per_atom": 8.0, "centre_eV": -3.7, "lower_mark_eV": -4.9, "upper_mark_eV": -2.0}}, "states_at_the_fermi_level_per_eV_per_atom": 0.39, "mean_states_per_eV_per_atom_in_ranges_from_the_fermi_level": {"−1.5 to 0 eV": 0.96, "−0.3 to 0 eV": 0.47, "0 to 0.3 eV": 0.36, "0 to 1.5 eV": 1.12}, "shares_at_the_fermi_level_percent": {"Ti 3d": 68, "Rh 4d": 8, "Ir 5d": 5, "the rest": 19}, "states_at_the_fermi_level_per_eV_per_atom_of_its_element": {"Ti 3d": 0.4, "Rh 4d": 0.18, "Ir 5d": 0.12}}, "ground_state": {"method": "r²SCAN", "program": "our DFT code", "energy_above_hull_meV_per_atom": 0, "magnetic_order": "none"}, "notes_on_the_results": {"notes": ["Within 1.5 eV of the Fermi level the density of states, per eV and atom and averaged over about 0.1 eV, is highest (2.44) at +1.35 eV. Within 1.5 eV of the Fermi level it is lowest (0.36) at +0.20 eV.", "The remaining notes are on the crystal's structure and ground state.", "Learned potentials relaxed some other structures of this formula and put them higher, and DFT didn't calculate them, so one may still be lower."]}, "run_times": {"this_property": ["Our DFT code, r²SCAN single point with density of states (6 atoms, 864 k-points, 5,324-point k-mesh for the density of states): 33 s on 16 vCPUs (AMD EPYC)."]}}